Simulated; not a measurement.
{"formula": "Ta2NiS4", "space_group": "P-3m1", "property": "orbital make-up of the electronic states", "method": {"name": "r²SCAN+rVV10, with Löwdin's projections of the states", "program": "our DFT code", "known_error": "In our tests on 61 crystals, our DFT code and VASP agreed within 0.05 eV on a centre and 1 point on a share nine times in ten, but another choice of orbitals often changes a share by 10 to 60% of itself, and typically moves a centre by 0.1 eV, or by 0.3 for an early metal's d and 0.7 for a metal's p."}, "notes": ["Our DFT code projects the states on free atoms' orbitals, made orthogonal by Löwdin's method, and our own script averages over energy, so counts and shares are approximate.", "A shell's centre is the mean energy of the middle 80% of its filled states, over all its element's atoms, and its marks are the means around their 10% and 90% points. Its count includes its share of the bonds, so a formally empty shell has one too.", "Energies are from the Fermi level, and states are counted down to −12 eV, or −17 for Ta 5d and S 3p. A shell may have gaps between its marks, so its centre is a mean and needn't be a level. Weight in a distant band can pull a mark far out, and the centre too.", "Densities of states are of both spins, and are converged to about 5%, except beside narrow peaks and in dips. Those at the Fermi level are averaged over about 0.1 eV, so beside a steep edge they take in its tail.", "The rest of the states lies in shells that aren't named, such as most elements' outer s, or in no orbital, as between the atoms. Most metals' empty p shells aren't projected on, so their neighbours' counts and shares take in part of that weight.", "These states are calculated without spin–orbit coupling, which would split Ta 5d.", "The remaining notes are on the crystal's structure and ground state.", "Without a U, r²SCAN+rVV10 can turn an insulating sulfide or selenide with moments into a metal, as r²SCAN did GaV₄S₈ in our tests, though most such metals had no gap in HSE06 either.", "r²SCAN+rVV10 can give a metal moments that are too large, or that the real one lacks, and can choose the wrong order."], "caution": "The crystal's structure or ground state is in some doubt; see the notes after the results.", "structure": {"cell": {"a": 3.336, "c": 11.994}, "sites": [["Ni", "1a", 0, 0, 0], ["Ta", "2c", 0, 0, 0.2477], ["S", "2d", "1/3", "2/3", 0.116], ["S", "2d", "1/3", "2/3", 0.3758]], "relaxed_in": "r²SCAN+rVV10", "starting_structure": "a calculated one from the Materials Project"}, "values": {"filled_shells": {"Ni 3d": {"electrons_per_atom": 8.7, "centre_eV": -2.63, "lower_mark_eV": -5.3, "upper_mark_eV": -1.2}, "Ta 5d": {"electrons_per_atom": 4.0, "centre_eV": -3.67, "lower_mark_eV": null, "upper_mark_eV": -0.7}, "S 3p": {"electrons_per_atom": 4.5, "centre_eV": -4.65, "lower_mark_eV": -7.4, "upper_mark_eV": -1.9}}, "states_at_the_fermi_level_per_eV_per_atom": 0.18, "mean_states_per_eV_per_atom_in_ranges_from_the_fermi_level": {"−1.5 to 0 eV": 0.43, "−0.3 to 0 eV": 0.17, "0 to 0.3 eV": 0.41, "0 to 1.5 eV": 0.19}, "shares_at_the_fermi_level_percent": {"Ta 5d": 44, "Ni 3d": 31, "S 3p": 19, "the rest": 6}, "states_at_the_fermi_level_per_eV_per_atom_of_its_element": {"Ni 3d": 0.4, "Ta 5d": 0.28, "S 3p": 0.06}}, "ground_state": {"method": "r²SCAN+rVV10", "program": "our DFT code", "energy_above_hull_meV_per_atom": 66, "magnetic_order": "antiferromagnetic"}, "notes_on_the_results": {"notes": ["Part of Ta 5d lies far down, among the s bands, which pull its lower mark down to −10.2 eV, so that isn't given as a value.", "Within 1.5 eV of the Fermi level the density of states, per eV and atom and averaged over about 0.1 eV, is highest (0.80) at −0.90 eV. It stays above half of that from −1.18 to −0.33 eV. Unaveraged, it is under 0.002, as in a gap or a very light band, from about +1.12 to +1.67 eV.", "The remaining notes are on the crystal's structure and ground state.", "In its magnetic order, a distortion strains the crystal by up to 0.3% and shifts atoms by up to 0.06 Å, which is averaged out in the structure that is given."]}, "run_times": {"this_property": ["Our DFT code, r²SCAN+rVV10 single point with density of states (28 atoms, 99 k-points, 720-point k-mesh for the density of states, spin-polarised): 15 min on 16 vCPUs (AMD EPYC)."]}}